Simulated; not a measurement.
{"formula": "BaGd2Cl8", "space_group": "C2/m", "property": "orbital make-up of the electronic states", "method": {"name": "r²SCAN+rVV10, with Löwdin's projections of the states", "program": "our DFT code", "known_error": "In our tests on 61 crystals, our DFT code and VASP agreed within 0.05 eV on a centre and 1 point on a share nine times in ten, but another choice of orbitals often changes a share by 10 to 60% of itself, and typically moves a centre by 0.1 eV, or by 0.3 for an early metal's d and 0.7 for a metal's p."}, "notes": ["Our DFT code projects the states on free atoms' orbitals, made orthogonal by Löwdin's method, and our own script averages over energy, so counts and shares are approximate.", "A shell's centre is the mean energy of the middle 80% of its filled states, over all its element's atoms, and its marks are the means around their 10% and 90% points. Its count includes its share of the bonds, so a formally empty shell has one too.", "r²SCAN puts Gd's filled 4f states about 3 eV too high, and its empty ones too low.", "Energies are from the valence-band top, and states are counted down to −12 eV, or −17 for Ba 5p, Gd 5d and Cl 3p. A shell may have gaps between its marks, so its centre is a mean and needn't be a level. Weight in a distant band can pull a mark far out, and the centre too.", "The shares of the highest filled and the lowest empty state are means over any states that are degenerate with them. Those within 0.3 eV can differ, since a flatter band nearby can outweigh that state.", "The rest of the states lies in shells that aren't named, such as most elements' outer s, or in no orbital, as between the atoms. Most metals' empty p shells aren't projected on, so their neighbours' counts and shares take in part of that weight.", "The empty d shell of Ba is projected on for the shares, and not for the counts.", "The d shells of Ba and Gd are wide enough to take in part of the neighbours' states, so their weight in the filled states can be too high.", "These states are calculated without spin–orbit coupling, which would split Ba 5p and Gd 4f.", "The remaining notes are on the crystal's structure and ground state.", "The gap of a halide in r²SCAN+rVV10 is typically 25 to 35% too narrow, by our tests.", "r²SCAN+rVV10 can choose the wrong magnetic order, or give one to a crystal that really has none."], "caution": "The crystal's structure or ground state is in some doubt; see the notes after the results.", "structure": {"cell": {"a": 8.471, "b": 12.446, "c": 5.302, "beta": 102.83}, "sites": [["Ba", "2a", 0, 0, 0], ["Gd", "4h", 0, 0.3202, 0.5], ["Cl", "4g", 0, 0.2514, 0], ["Cl", "4i", 0.3874, 0, 0.2016], ["Cl", "8j", 0.1916, 0.1327, 0.578]], "relaxed_in": "r²SCAN+rVV10", "starting_structure": "a calculated one from the Alexandria database"}, "values": {"filled_shells": {"Ba 5p": {"electrons_per_atom": 6.0, "centre_eV": -11.21, "lower_mark_eV": -11.3, "upper_mark_eV": -11.2}, "Gd 5d": {"electrons_per_atom": 1.6, "centre_eV": null, "lower_mark_eV": null, "upper_mark_eV": -1.2}, "Gd 4f": {"electrons_per_atom": 7.1, "centre_eV": -3.77, "lower_mark_eV": -3.8, "upper_mark_eV": -3.6}, "Cl 3p": {"electrons_per_atom": 5.5, "centre_eV": -1.78, "lower_mark_eV": -3.2, "upper_mark_eV": -0.5}}, "shares_within_0.3_eV_of_the_valence_band_top_percent": {"Cl 3p": 97, "Gd 5d": 1, "Gd 4f": 1, "the rest": 1}, "shares_within_0.3_eV_of_the_conduction_band_bottom_percent": {"Gd 4f": 98, "Cl 3p": 1, "the rest": 1}, "shares_of_the_highest_filled_state_percent": {"Cl 3p": 98, "Gd 4f": 1, "the rest": 1}, "shares_of_the_lowest_empty_state_percent": {"Gd 4f": 99, "the rest": 1}, "other_spins_edge_below_the_valence_band_top_eV": 0.03, "other_spins_edge_above_the_conduction_band_bottom_eV": 0.8, "top_and_bottom_have_opposite_spins": true}, "ground_state": {"method": "r²SCAN+rVV10", "program": "our DFT code", "energy_above_hull_meV_per_atom": 21, "magnetic_order": "ferromagnetic", "kind_of_order_is_decided_in_this_method": false}, "notes_on_the_results": {"notes": ["Part of Gd 5d lies far down, among the s bands, which pull its lower mark down to −13.9 eV, and can pull its centre too, which comes out at −4.20 eV, so neither is given as a value.", "The highest energy at which Ba 5p holds most of the states is −11.14 eV, and the next band begins 7.10 eV above that.", "The remaining notes are on the crystal's structure and ground state.", "The magnetic order is undecided, since the lowest states are too close to rank with confidence."]}, "run_times": {"this_property": ["Our DFT code, r²SCAN+rVV10 single point with density of states, 2 runs (11 atoms, 80 k-points, 704-point k-mesh for the density of states, spin-polarised): 62 to 90 s each on 16 vCPUs (Intel Xeon).", "Of these, the runs added for the analysis of the shells (methods run: r²SCAN+rVV10) used 17 vCPU-minutes.", "Of these, the runs added for the analysis of the band edges (methods run: r²SCAN+rVV10) used 24 vCPU-minutes.", "A calculation may also rest on runs that weren't added for it."]}}